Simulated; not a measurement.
{"material": "amorphous W₅₀Ni₂₅P₂₅", "nominal_atomic_percent": {"Ni": 25.0, "P": 25.0, "W": 50.0}, "how_its_cells_were_made": "The learned potential PET-MAD-S 1.6 cooled 6 melts of about 96 atoms (starting temperature 2500 to 2700 K) at 27 to 30 K/ps, with its pressure corrected to DFT's, to 45% of their starting temperature, and then to 300 K in a few ps. VASP, in r²SCAN at one k-point, without spin, then relaxed each glass's atoms and volume at 0 K. So fast a quench leaves more disorder than a real glass has, and the composition may really crystallise or unmix.", "cell": "Number 3 of 6. One cell's values scatter about the glass's.", "atoms_in_the_cell": {"Ni": 24, "P": 24, "W": 48}, "structure": {"method": "A learned potential's quench, relaxed in r²SCAN by VASP.", "cubic_cell_side_angstrom": 11.045, "positions_angstrom": {"Ni": [[3.06, 5.47, 5.97], [3.06, 2.31, 0.19], [2.37, 1.15, 3.88], [10.04, 2.45, 2.22], [5.65, 8.56, 10.96], [10.31, 3.95, 5.86], [10.79, 1.65, 7.0], [10.14, 10.31, 7.32], [1.2, 7.8, 8.35], [1.24, 8.64, 4.26], [5.68, 10.01, 8.87], [4.17, 5.46, 2.0], [3.43, 3.14, 2.49], [2.69, 8.81, 6.59], [1.08, 10.78, 5.84], [0.91, 5.08, 9.18], [6.34, 2.7, 0.73], [7.75, 5.51, 8.02], [4.07, 3.65, 9.43], [7.73, 2.58, 5.41], [9.5, 1.16, 4.3], [2.04, 3.49, 4.59], [5.9, 4.58, 5.22], [6.06, 4.24, 2.73]], "P": [[0.47, 8.52, 6.32], [2.68, 4.66, 8.0], [3.33, 8.41, 3.84], [10.73, 9.27, 9.05], [6.38, 3.35, 6.93], [6.42, 2.03, 9.57], [4.31, 7.24, 6.6], [9.22, 3.4, 3.96], [2.03, 6.79, 10.26], [1.27, 2.8, 2.37], [4.06, 4.47, 4.12], [10.72, 3.56, 8.04], [0.38, 11.04, 3.74], [7.41, 8.81, 1.25], [1.8, 1.78, 6.13], [8.68, 0.71, 6.36], [1.78, 0.75, 10.64], [4.26, 0.04, 4.16], [0.92, 5.32, 5.33], [9.01, 5.7, 6.2], [10.65, 5.24, 0.68], [4.11, 10.35, 7.38], [4.54, 3.9, 0.54], [7.6, 9.03, 9.28]], "W": [[6.03, 7.41, 8.49], [6.92, 6.92, 5.98], [8.4, 4.38, 1.36], [8.38, 2.72, 8.1], [8.75, 1.76, 0.1], [5.17, 9.24, 5.38], [7.86, 6.9, 10.44], [1.87, 10.6, 8.45], [5.05, 5.17, 7.69], [6.03, 0.9, 6.98], [8.35, 10.85, 2.29], [3.85, 10.42, 0.01], [3.88, 2.81, 6.81], [6.35, 6.61, 1.63], [2.08, 4.83, 0.83], [4.73, 1.01, 2.01], [6.95, 0.1, 4.55], [7.92, 5.51, 3.89], [0.83, 7.21, 1.58], [9.47, 7.67, 7.42], [3.54, 8.47, 9.31], [0.28, 2.97, 10.99], [4.58, 6.17, 10.52], [9.25, 9.67, 10.97], [9.64, 9.7, 4.93], [9.15, 6.98, 1.83], [3.49, 7.83, 1.28], [0.02, 0.46, 1.3], [1.79, 2.47, 8.73], [10.49, 7.12, 10.16], [7.66, 8.39, 3.78], [6.69, 4.49, 10.09], [5.23, 2.24, 4.39], [10.96, 4.83, 3.04], [9.39, 4.6, 9.81], [10.29, 7.04, 4.47], [2.32, 10.09, 2.26], [1.22, 9.34, 10.95], [8.09, 0.26, 8.81], [10.39, 9.17, 2.45], [5.39, 9.5, 2.49], [2.28, 6.14, 3.47], [6.52, 0.14, 0.11], [7.44, 2.15, 2.8], [7.6, 9.38, 6.82], [4.14, 1.13, 9.01], [10.6, 0.65, 9.55], [5.1, 6.73, 3.99]]}}, "density": {"method": "The volume that VASP's r²SCAN gave after the learned potential's quench.", "known_error": "Against 31 measured amorphous metals it was 3% high on average, and its root-mean-square error in a change was 9%.", "g_per_cm3": 13.5}, "resistivity": {"method": "Calculated by the Kubo–Greenwood formula, in r²SCAN without spin, by our plane-wave PAW DFT code, at 500 eV on a shifted 3×3×3 mesh. The formula's delta function is broadened to a half-width of 0.1 eV at 1/e of its height. The conductivity is averaged over the axes. The structure is VASP's relaxed one, with no thermal motion, so the temperature enters only by the Fermi function. Spin–orbit coupling, localisation beyond the cell, and a real sample's impurities, voids and surfaces are left out.", "known_error": "It narrowly missed our bar on 93 measured amorphous metals with under 40% of Mn, Fe and Co. It was about 10% low on average, and the root-mean-square error of the logarithm was 26% (32% among films), against 53% for one constant. By a split made afterwards, the 71 that are based on transition metals give 21% against 28%, with 83% of clearly different pairs in the right order, where our bar is 85%. All ten that measure over 300 µΩ cm came out at 0.4 to 0.7 of that. Only one of the 93 held nitrogen, and none was a boride or phosphide of an early transition metal.", "at_300_k_microohm_cm": 177.0, "at_other_broadenings_microohm_cm": {"0.05 eV": 179.0, "0.2 eV": 177.0, "0.4 eV": 169.0}, "notes_on_the_results": {"cautions": ["Among the checked alloys that were calculated at 100 to 200 µΩ cm, one constant did as well as this method (22%), so a small difference from another such alloy may not be real."]}}, "density_of_states": {"method": "Our sums over the same levels, in r²SCAN without spin, by our plane-wave PAW DFT code, each broadened by exp(−x²/s²) with s = 0.15 eV, and counting both spins.", "known_error": "It wasn't checked against measurements. A measured Sommerfeld coefficient is larger than the bare one, by the electrons' coupling to vibrations and spins.", "at_the_fermi_level_per_ev_and_atom": 0.56}, "run_times": ["r²SCAN ground state and Kubo–Greenwood sums in our DFT code (96 atoms): 189 s on 16 vCPUs (AMD EPYC)."]}